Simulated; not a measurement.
{"formula": "NbRhGe", "space_group": "F-43m", "property": "point defect", "of": {"defect": "Nb vacancy"}, "method": {"name": "r²SCAN supercell at one k-point, searched from several starting structures in PBEsol, corrected for its size, and set against HSE06's band edges", "program": "VASP 6.6.1, with our DFT code for the band edges and the permittivity, and pydefect 0.10.1 for the correction"}, "notes": ["The remaining notes are on the crystal's structure and ground state.", "In an intermetallic compound, boride, carbide or silicide of a transition metal, the gap in r²SCAN can be too wide as well as too narrow."], "caution": "Some of these results are doubtful; see the notes after them.", "values": {"host_band_gap_eV": 1.34, "stable_charges": null, "transition_levels": [{"charges": "+1/0", "above_valence_band_eV": 0.94, "below_conduction_band_eV": 0.4}, {"charges": "0/-1", "above_valence_band_eV": 0.99, "below_conduction_band_eV": 0.35}, {"charges": "-1/-2", "above_valence_band_eV": 1.06, "below_conduction_band_eV": 0.28}, {"charges": "-2/-3", "above_valence_band_eV": 1.17, "below_conduction_band_eV": 0.18}], "formation_energy_with_fermi_level_at_valence_band_top_eV": {"+3": 2.44, "+2": 2.16, "+1": 1.97, "0": 2.91, "-1": 3.91, "-2": 4.97, "-3": 6.13}, "formation_energy_with_fermi_level_in_mid_gap_eV": 2.64, "growth_for_these_energies": {"favours_the_defect": "most", "chemical_potentials_from_elements_at_0_K_eV": {"Nb": -0.88}, "in_equilibrium_with": ["solid RhGe from the Materials Project"]}, "opposite_growth": {"chemical_potentials_from_elements_at_0_K_eV": {"Nb": -0.27}, "in_equilibrium_with": ["solid Nb₅Ge₃ from Alexandria", "solid NbRh₃ from the Materials Project"], "adds_to_formation_energy_eV": 0.61}, "unpaired_electrons": {"+1": 0, "0": 1, "-1": null, "-2": null, "-3": null}, "capture_of_a_carrier": {"charge_before": 0, "captures": "hole", "zero_phonon_line_eV": 0.94, "relaxation_energy_eV": 0.11, "mean_phonon_energy_meV": null, "huang_rhys_factor": null, "classical_barrier_to_nonradiative_capture_eV": null, "emission_peak_if_radiative_eV": 0.83, "emission_width_at_300_K_eV": 0.18}}, "structure": {"cell": {"a": 5.94}, "sites": [["Nb", "4a", 0, 0, 0], ["Rh", "4c", 0.25, 0.25, 0.25], ["Ge", "4b", 0.5, 0.5, 0.5]], "relaxed_in": "r²SCAN", "starting_structure": "a guess, made by putting other elements into a known structure and scaling its cell"}, "ground_state": {"method": "r²SCAN", "program": "our DFT code", "energy_above_hull_meV_per_atom": 7, "magnetic_order": "none"}, "notes_on_the_results": {"notes": ["Charges from +3 to −3 were calculated, in a supercell of 48 atoms whose images lie 10.3 Å apart. There, at one mean-value k-point, away from Γ, VASP relaxed 18 defect structures with PBEsol, and then, with r²SCAN, the best at each charge that the defect held. A relaxation stops, often at its first step in the second functional, once it is predicted to gain under 4 meV more in the first or 8 meV in the second, and that gain is counted. One that runs out of steps may have up to 50 meV left. The size correction (after Kumagai and Oba) uses a static permittivity of 29.", "Aligned by the mean electrostatic potential, HSE06's valence-band top lies 0.30 eV below r²SCAN's, and its conduction-band bottom 0.17 eV above r²SCAN's, whose gap is 0.87 eV with the supercell's settings. Unless it is said below, a deep level stays put while those edges move, so its depth changes by that edge's shift.", "At a charge of +1, its 4 nearest Rh (at first 2.57 Å away) move about 0.15 Å inwards, and its 6 nearest Ge (at first 2.97 Å away) move about 0.05 Å outwards. At a charge of 0, with one unpaired electron and 49% of the atoms' spin on four Rh, its 4 nearest Rh (at first 2.57 Å away) move about 0.1 Å inwards, and its 6 nearest Ge (at first 2.97 Å away) move about 0.05 Å outwards. At a charge of −1, with two unpaired electrons and 42% of the atoms' spin on three Rh, its 4 nearest Rh (at first 2.57 Å away) move about 0.05 Å inwards, and its 6 nearest Ge (at first 2.97 Å away) move about 0.05 Å outwards. At a charge of −2, with three unpaired electrons and 46% of the atoms' spin on four Rh, its 4 nearest Rh (at first 2.57 Å away) move by under 0.05 Å on average, and its 6 nearest Ge (at first 2.97 Å away) move by under 0.05 Å on average. At a charge of −3, with two unpaired electrons and 39% of the atoms' spin on three Rh, its 4 nearest Rh (at first 2.57 Å away) move about 0.05 Å outwards, and its 6 nearest Ge (at first 2.97 Å away) move about 0.05 Å inwards.", "At a charge of 0 the defect can capture a hole from the valence-band top, which frees 0.94 eV. The atoms then move, by 1.4 amu^½ Å in mass-weighted distance, and give 0.11 eV to phonons, so the emission peaks at 0.83 eV. Of that relaxation, 0.04 eV is the correction for the cell's size, mostly for the ions' polarisation beyond it. The motion and its forces are only those within the cell. They relax too little within the cell for the phonons' energy to be told from noise, but by a classical estimate the band is 0.18 eV wide at half its height at 300 K. As it came, that energy is 23 meV, for a Huang–Rhys factor of 4.8, which is only for information. The two states' parabolas cross 1.6 eV up, which is the classical barrier to capture without light. Any error in HSE06's gap passes into these energies. With so little relaxation the barrier can't be told from noise either. In our tests in GaN, this method's emission peaks were 0.15 to 0.9 eV too low.", "The spin isn't settled, since with no unpaired electrons the charge of −1 lies only about 0.06 eV higher than with two; and with one unpaired electron the charge of −2 lies only about 0.03 eV higher than with three; and with no unpaired electrons the charge of −3 lies only about 0.02 eV higher than with two. That near the conduction-band bottom, and at so high a charge, (−1/−2) and (−2/−3) may not lie in the gap at all, given the error of the correction for the cell's size.", "A separate search, for the crystal's doping limits, found this defect lower, with a formation energy at the valence-band top of 8.54 eV at a charge of −5. So which charges are stable isn't settled, nor is any level or energy that this undercuts.", "These numbers aren't settled, and are only for information. The charges that came out stable are +1, 0, −1, −2 and −3.", "At a charge of +3 and +2, where it isn't stable, the last carriers may be the band's own, which only so small a cell holds near the defect. The charges 0, −1 and −2 are stable by 0.05 eV at most, which is within this method's error, so they may not all be stable. Each charge's spin was chosen at a k-point that splits degenerate levels, and in PBEsol unless another came close there, so a higher one may be the true one.", "The remaining notes are on the crystal's structure and ground state.", "The crystal lies 7 meV per atom above another structure of this formula, one from the Materials Project in space group Pnma."], "on_the_method": {"known_error": "This sort of defect wasn't checked systematically, but donors' levels deeper than 0.1 eV were 0.4 eV from measured ones on average, and anion vacancies' 0.6 eV; formation energies were 0.5 eV off for Schottky and Frenkel pairs, nearly all in halides, and a like calculation of neutral oxygen vacancies was 0.8 eV off."}}, "run_times": {"this_property": ["Our DFT code, r²SCAN single point (3 atoms, 6×6×6 k-mesh): 5 s on 4 vCPUs (Intel Xeon).", "Our DFT code, HSE06 single point with band energies (3 atoms, 7×7×7 k-mesh, bands at 3 k-points): 23 s on 16 vCPUs (Intel Xeon).", "Our DFT code, r²SCAN single point with band energies (3 atoms, 7×7×7 k-mesh, bands at 4 k-points): 6 s on 4 vCPUs (Intel Xeon).", "Our DFT code, r²SCAN DFPT Γ-point phonons, permittivity and Born charges with their ground state (3 atoms, 432 k-points, 1,024-point k-mesh for the density and further k-points of its own for the field's response): 32 s on 4 vCPUs (Intel Xeon).", "pydefect, finite-size charge corrections, 28 runs: 1 to 3 s each on 4 vCPUs, summing to 53 s.", "Its runs, timed or not, include those on the perfect crystal, and any on an element, but not those behind its hull of competing phases."]}}